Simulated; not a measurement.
{"formula": "Cs3AuGe4", "space_group": "Pmmn", "property": "lattice thermal conductivity", "of": {"temperature_K": 600}, "method": {"name": "the phonons' Boltzmann equation with three-phonon, four-phonon and isotope scattering, and wave-like tunnelling between branches, on forces from r²SCAN", "program": "The DFT code, phono3py 4.13 and FourPhonon 1.3, with our own scripts for the force constants", "known_error": "In our tests near 300 K, some in PBEsol, crystals that were too anharmonic for this method or had imaginary modes came out at 0.3 to 4 times the measured value."}, "notes": ["An element's sites are numbered in the order in which the structure lists them.", "Wavevectors q are in the reciprocal axes of the conventional cell.", "The values leave out spin–orbit coupling.", "The remaining notes are on the crystal's structure and ground state.", "In an intermetallic compound, boride, carbide or silicide of a transition metal, the gap in r²SCAN can be too wide as well as too narrow.", "With spin–orbit coupling a gap in r²SCAN is usually too narrow, so it needn't be nearer the real one than the gap without."], "caution": "Some of these results are doubtful; see the notes after them.", "structure": {"origin_choice": 2, "cell": {"a": 7.268, "b": 13.158, "c": 6.162}, "sites": [["Cs", "2a", 0.25, 0.25, 0.0675], ["Cs", "4e", 0.25, 0.0159, 0.6572], ["Au", "2b", 0.25, 0.75, 0.8027], ["Ge", "4e", 0.25, 0.6461, 0.1658], ["Ge", "4f", 0.5636, 0.25, 0.564]], "relaxed_in": "r²SCAN", "starting_structure": "a measured one from the Crystallography Open Database"}, "values": {"conductivity_W_per_m_K": null}, "ground_state": {"method": "r²SCAN", "program": "dft", "energy_above_hull_meV_per_atom": 0, "magnetic_order": "none"}, "notes_on_the_results": {"notes": ["The conductivity isn't settled, since in displacements as large as thermal motion's at 600 K the cubic forces are 33.0% of the harmonic ones, and we trust force constants of the lattice at rest only up to 30%. The fitted force constants give no imaginary phonon.", "Its phonons' widths are on average 17.0% of their frequencies, counting none as over 100%, where we trust this perturbation theory only up to 8%. Without four-phonon scattering, whose calculated rates are unsure once they are so high, the mean width would be 6.6%. The solution itself came to 0.25 W/(m K), as a mean over directions. That and the figures below may be far off, and count as no values. In our tests, crystals that were too anharmonic mostly came out at 0.4 to 0.9 times their measured conductivities, but CuI at 4 times. The force constants were fitted to the forces in 86 randomly displaced supercells, with Born charges found by perturbation theory with r²SCAN.", "By direction, the solution came to 0.21 W/(m K) along a, 0.19 along b and 0.33 along c.", "The heat capacity is 1.12 MJ/(m³ K). In displacements as large as classical thermal motion's, the cubic forces are 33% of the harmonic ones. The strongest bonds set that figure, which says little of a loosely held atom. Over all the modes, most of which carry little heat, the phonons' widths are on average 17.0% of their frequencies, and would be 6.6% without four-phonon scattering. Four-phonon collisions make 26% of the scattering of those that carry the heat.", "Half of the heat is carried by phonons below 20 cm⁻¹, and nine tenths below 51, in a spectrum that reaches 264 and whose widest gap runs from 204 to 262. Half is carried by free paths of over 5.9 nm, in modes that hold 0.61% of the heat capacity. Half is carried by phonons that are faster than 1.2 km/s, and half by those that live longer than 4.3 ps. These medians follow whichever modes still carry the heat, so more scattering can raise them.", "By frequency, 55% of the heat is carried below 20 cm⁻¹, and from there, in steps of 10 cm⁻¹, the shares are 17, 12, 5, 3, 2 and 2%, with 3% above 80. By branch, counted from the lowest at each wavevector, the first 6 carry 16, 21, 26, 6, 6 and 3%, and the other 42 together 23%.", "These are the 8 modes with the largest shares of the heat on this mesh of 495 wavevectors, each with its number of equivalent wavevectors, its frequency, speed and lifetime, and their joint share: branch 3 at q = (0, 0, 1/11), ×2, 18 cm⁻¹, 3.5 km/s, 12 ps, 5.1%; branch 3 at q = (1/9, 0, 1/11), ×4, 20 cm⁻¹, 3.1 km/s, 7.7 ps, 4.6%; branch 3 at q = (0, 1/5, 1/11), ×4, 19 cm⁻¹, 2.7 km/s, 6.9 ps, 3.2%; branch 3 at q = (1/9, 0, 0), ×2, 12 cm⁻¹, 2.3 km/s, 13 ps, 2.6%; branch 2 at q = (1/9, 1/5, 1/11), ×8, 14 cm⁻¹, 1.6 km/s, 9.5 ps, 2.6%; branch 2 at q = (1/9, 0, 1/11), ×4, 12 cm⁻¹, 1.8 km/s, 12 ps, 2.3%; branch 3 at q = (1/9, 1/5, 0), ×4, 16 cm⁻¹, 2.1 km/s, 7.7 ps, 2.2%; branch 3 at q = (1/9, 1/5, 1/11), ×8, 20 cm⁻¹, 2.0 km/s, 4.4 ps, 1.9%. The modes nearest Γ also stand for the longer waves that the mesh misses, so their shares, and those of the lowest frequencies, depend on the mesh. The four-phonon rates are sampled at random, so the lifetime and share of a mode that is scattered mostly that way can be far off.", "It would be 27% higher without four-phonon scattering, the same with one isotope of each element, and the same by relaxation times, which treat every collision as resisting the flow. Tunnelling between modes gives 42% of it, or 0.10 W/(m K), which is left out of the shares of the heat above. Our own correction for the longest sound waves, which phono3py's mesh samples poorly, gives 9% of the conductivity. In grains of 100 nm, whose walls scatter every phonon, it is 0.23 W/(m K), or 92% as much. That includes 0.10 W/(m K) of tunnelling, which was calculated again with the walls' scattering added to the modes' widths. Of the heat in those grains, tunnelling aside, half is carried below 20 cm⁻¹ and nine tenths below 55, and the lowest three branches carry 58%. With tunnelling, the conductivity within such a grain is 0.20 W/(m K) along a, 0.18 along b and 0.31 along c. Tunnelling isn't calculated again for the mean values without four-phonon scattering and with one isotope of each element, but is held at 0.10 W/(m K).", "By the fitted force constants, the lowest optical mode at Γ is 19 cm⁻¹, moving the atoms mostly along a, with 40% of its kinetic energy on Au, 34% on Ge (17% on Ge2 and 16% on Ge1) and 26% on Cs (25% on Cs1); and the lowest mode of the waves that double the cell, at q = (0, 1/2, 0), is 13 cm⁻¹, moving the atoms mostly along a, with 38% of its kinetic energy on Cs (19% on Cs2 and 19% on Cs1), 33% on Ge (17% on Ge2 and 16% on Ge1) and 29% on Au. Under 40 cm⁻¹ the fit can be off by tens of cm⁻¹, and can hide a weak instability. A mode can be low because its atoms are heavy, so these shares needn't show which atom is held most loosely.", "At 600 K its phonons are strongly damped. Heat then also shifts their frequencies, which is left out, and can change the value by a third or more.", "A separate calculation of its harmonic spectrum, by frozen waves, found no imaginary mode at its own wavevectors."]}, "run_times": {"this_property": ["Drawing of randomly displaced supercells: 2 s on 4 vCPUs (AMD EPYC).", "r²SCAN single point, 90 runs: from 15 s (48 atoms, 6 k-points) to 59 s (80 atoms, 8 k-points) on 16 vCPUs (AMD EPYC), summing to 41 min.", "r²SCAN DFPT permittivity and Born charges with their ground state (16 atoms, 48 k-points, 168-point k-mesh for the density and further k-points of its own for the field's response): 2.9 min on 16 vCPUs (AMD EPYC).", "phono3py and FourPhonon, phonon Boltzmann transport with three-phonon scattering and randomly sampled four-phonon processes, after a fit of force constants to given forces (16 atoms, 495 three-phonon q-points): 2.4 min on 16 vCPUs (AMD EPYC).", "Together these used 12 vCPU-hours."]}}